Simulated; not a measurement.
{"material": "amorphous Co₄₉Fe₂₃Ta₁₅Nb₁₃", "nominal_atomic_percent": {"Co": 49.0, "Fe": 23.0, "Nb": 13.0, "Ta": 15.0}, "how_its_cells_were_made": "The learned potential PET-OMat-S 1.0 cooled 4 melts of about 100 atoms (starting temperature 1900 to 2200 K) at 15 to 47 K/ps, with its pressure corrected to DFT's, to 45% of their starting temperature, and then to 300 K in a few ps. VASP, in r²SCAN at one k-point, with collinear spin from a ferromagnetic start, then relaxed each glass's atoms and volume at 0 K. So fast a quench leaves more disorder than a real glass has, and the composition may really crystallise or unmix.", "cell": "Number 2 of 4. One cell's values scatter about the glass's.", "atoms_in_the_cell": {"Co": 50, "Fe": 23, "Nb": 13, "Ta": 15}, "structure": {"method": "A learned potential's quench, relaxed in r²SCAN by VASP.", "cubic_cell_side_angstrom": 10.947, "positions_angstrom": {"Co": [[3.11, 2.7, 3.92], [7.62, 5.19, 9.65], [5.27, 2.23, 2.37], [7.04, 4.47, 7.4], [0.72, 8.68, 3.84], [3.67, 7.53, 6.89], [10.29, 4.62, 3.32], [10.65, 2.82, 1.66], [5.86, 6.28, 5.58], [6.51, 1.32, 4.45], [10.81, 1.21, 8.85], [6.14, 4.64, 3.01], [3.12, 6.29, 9.1], [8.67, 4.64, 1.1], [4.33, 4.33, 1.64], [9.6, 6.24, 10.26], [4.48, 1.47, 6.21], [1.24, 2.87, 10.46], [4.04, 10.79, 9.8], [1.25, 8.07, 6.28], [6.13, 0.89, 10.86], [0.19, 4.97, 0.86], [7.96, 6.1, 3.33], [3.06, 6.23, 2.29], [9.72, 5.2, 7.85], [9.74, 1.13, 2.9], [0.96, 6.67, 2.84], [10.91, 0.12, 4.83], [6.19, 9.63, 3.58], [5.0, 4.68, 10.14], [2.23, 0.88, 5.52], [3.95, 4.94, 4.01], [4.8, 3.38, 7.77], [9.3, 0.32, 6.91], [0.29, 1.83, 6.48], [10.0, 9.07, 5.62], [9.83, 8.67, 0.11], [10.71, 4.05, 5.85], [2.67, 2.26, 1.66], [6.97, 2.11, 6.89], [2.83, 4.03, 8.71], [1.66, 4.97, 4.61], [9.54, 9.99, 9.07], [2.94, 7.05, 4.69], [7.64, 8.38, 1.83], [6.33, 9.99, 9.02], [9.14, 2.89, 7.57], [6.75, 3.02, 9.31], [8.39, 9.09, 7.26], [0.95, 9.39, 1.38]], "Fe": [[1.73, 4.24, 2.4], [5.39, 1.16, 8.43], [4.11, 0.32, 1.36], [8.36, 10.5, 4.63], [0.66, 2.6, 4.1], [4.79, 8.63, 5.11], [8.03, 10.18, 0.09], [2.59, 4.73, 0.1], [8.03, 6.74, 7.33], [2.46, 9.58, 4.98], [4.57, 8.47, 9.18], [2.12, 8.28, 8.57], [1.95, 0.62, 10.93], [0.55, 3.45, 8.1], [8.29, 1.96, 0.64], [6.48, 3.53, 0.66], [3.91, 5.19, 6.44], [2.91, 9.14, 10.88], [0.75, 5.34, 9.5], [6.07, 8.26, 7.22], [2.47, 3.25, 6.19], [0.79, 9.77, 9.82], [6.83, 6.11, 0.83]], "Nb": [[10.33, 0.53, 0.33], [7.69, 8.02, 4.82], [1.43, 5.77, 7.06], [3.17, 8.75, 2.51], [5.61, 9.21, 0.71], [10.45, 7.7, 8.37], [5.66, 3.46, 5.17], [8.06, 3.17, 2.94], [4.3, 0.27, 4.02], [5.53, 6.15, 8.34], [1.21, 7.25, 0.15], [7.16, 0.4, 2.25], [8.1, 1.0, 9.05]], "Ta": [[9.68, 6.85, 1.83], [9.68, 3.44, 10.08], [4.12, 2.43, 10.53], [2.41, 1.47, 8.3], [5.49, 7.08, 3.05], [8.3, 4.84, 5.39], [1.43, 0.35, 2.83], [9.7, 9.65, 2.72], [6.51, 10.63, 6.32], [7.62, 7.9, 9.77], [10.42, 6.7, 4.98], [3.77, 10.11, 7.19], [8.93, 1.95, 5.17], [0.72, 10.3, 7.22], [4.3, 6.82, 0.33]]}}, "density": {"method": "The volume that VASP's r²SCAN gave after the learned potential's quench.", "known_error": "Against 31 measured amorphous metals it was 3% high on average, and its root-mean-square error in a change was 9%.", "g_per_cm3": 10.3}}